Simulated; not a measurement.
{"formula": "Ni2ZrGa", "space_group": "Fm-3m", "property": "phonon spectrum", "method": {"name": "harmonic phonons by finite displacements in r²SCAN", "program": "The DFT code for the forces and phonopy 4.13 for the interpolation, with our own scripts for the force constants and sums", "known_error": "In our tests on crystals that r²SCAN makes metals without moments, the entropy at 298 K was typically 2% from the measured one and at worst 13% too low (13 crystals), the highest optical frequency at Γ, without any longitudinal shift, typically 4% and at worst 14% (14), and the zone's boundary wasn't tested."}, "notes": ["The force constants are from frozen waves at 6 distinct wavevectors, on a superlattice that is at least 12 Å across.", "The electrons are smeared by 0.15 eV, which weakens any anomaly that comes from the Fermi surface.", "The sums over the modes are given whether or not the crystal survives to each temperature, and leave out anharmonicity, thermal expansion and the electrons' part.", "The k-points can move a metal's low modes far: in our tests a denser mesh raised one by half in one metal, and made a large imaginary one real in another.", "An instability that the Fermi surface causes between the calculated wavevectors could be missed, as could a weak one to a uniform strain.", "The Debye temperature is that of a Debye spectrum with the same mean frequency, and can lie far from the usual one, which rests on the sound waves.", "Wavevectors q are in the reciprocal axes of the conventional cell.", "The remaining notes are on the crystal's structure and ground state.", "A real form can lie above another if it is made at high pressure or temperature. DFT can also misrank two forms, as r²SCAN puts rutile above anatase, and hcp Co above bcc."], "caution": "Some of these results are doubtful; see the notes after them.", "structure": {"cell": {"a": 6.063}, "sites": [["Ni", "8c", 0.25, 0.25, 0.25], ["Zr", "4a", 0, 0, 0], ["Ga", "4b", 0.5, 0.5, 0.5]], "relaxed_in": "r²SCAN", "starting_structure": "a measured one from the Crystallography Open Database"}, "values": {"has_imaginary_modes": false, "highest_frequency_cm-1": 230, "optical_frequencies_at_gamma_cm-1": [80, 80, 80, 179, 179, 179, 226, 226, 226], "frequencies_at_zone_boundary_cm-1": {"L": [53, 53, 100, 100, 126, 147, 178, 178, 181, 211, 211, 216], "X": [71, 71, 128, 141, 144, 144, 147, 147, 153, 226, 229, 229]}, "dispersion_cm-1": {"(ζ, 0, 0)": {"ζ = 0": [0, 0, 0, 80, 80, 80, 179, 179, 179, 226, 226, 226], "ζ = 1/4": [8, 8, 67, 86, 96, 96, 178, 180, 180, 218, 223, 223], "ζ = 1/2": [37, 37, 113, 113, 116, 126, 166, 176, 176, 216, 223, 223], "ζ = 3/4*": [62, 62, 129, 129, 139, 140, 146, 163, 163, 222, 227, 227], "ζ = 1": [71, 71, 128, 141, 144, 144, 147, 147, 153, 226, 229, 229]}, "(ζ, ζ, 0)": {"ζ = 0": [0, 0, 0, 80, 80, 80, 179, 179, 179, 226, 226, 226], "ζ = 1/4*": [20, 40, 67, 96, 109, 115, 178, 178, 178, 218, 220, 223], "ζ = 1/2": [30, 86, 94, 114, 128, 152, 164, 170, 175, 213, 217, 226], "ζ = 3/4*": [56, 80, 120, 132, 136, 141, 149, 153, 176, 225, 225, 229], "ζ = 1": [71, 71, 128, 141, 144, 144, 147, 147, 153, 226, 229, 229]}, "(ζ, ζ, ζ)": {"ζ = 0": [0, 0, 0, 80, 80, 80, 179, 179, 179, 226, 226, 226], "ζ = 1/8*": [12, 12, 51, 89, 89, 100, 179, 179, 179, 223, 223, 223], "ζ = 1/4*": [31, 31, 93, 99, 99, 134, 174, 179, 179, 218, 218, 218], "ζ = 3/8*": [47, 47, 101, 101, 116, 158, 168, 178, 178, 213, 213, 216], "ζ = 1/2": [53, 53, 100, 100, 126, 147, 178, 178, 181, 211, 211, 216]}}, "density_of_states": {"bin_width_cm-1": 20, "percent_of_modes": [0, 3, 7, 6, 6, 10, 12, 14, 16, 2, 10, 15]}, "mean_frequency_cm-1": 147, "mean_frequency_by_element_cm-1": {"Ni": 126, "Zr": 178, "Ga": 160}, "debye_temperature_of_the_mean_frequency_K": 283, "widest_gap_cm-1": 22, "branch_groups": [{"branches": 9, "range_cm-1": [0, 189], "kinetic_energy_percent": {"Ni": 60, "Ga": 29, "Zr": 11}}, {"branches": 3, "range_cm-1": [211, 230], "kinetic_energy_percent": {"Zr": 66, "Ni": 21, "Ga": 13}}], "zero_point_energy_meV_per_atom": 27.4, "vibrational_free_energy_meV_per_atom": {"50 K": 27, "100 K": 22, "200 K": 0, "298 K": -33, "600 K": -177, "1000 K": -428}, "vibrational_entropy_J_per_K_mol_atoms": {"50 K": 4.6, "100 K": 13.4, "200 K": 27.4, "298 K": 36.7, "600 K": 53.7, "1000 K": 66.3}, "isochoric_heat_capacity_J_per_K_mol_atoms": {"50 K": 8.3, "100 K": 17.1, "200 K": 22.5, "298 K": 23.8, "600 K": 24.6, "1000 K": 24.8}, "isochoric_specific_heat_at_298_K_J_per_g_K": 0.342, "mean_on_site_force_constant_N_per_m": {"Ni": 64, "Zr": 193, "Ga": 111}, "rms_displacement_along_one_axis_at_298_K_Å": null, "rms_displacement_along_one_axis_at_0_K_Å": null}, "measured": ["Measured: Debye temperature 300 K (cubic L2_1 Heusler, calorimetric, low-temperature specific heat in field above Hc2).", "Measured: Debye temperature 300 K (Heusler, calorimetric, low-temperature specific heat)."], "ground_state": {"method": "r²SCAN", "program": "dft", "energy_above_hull_meV_per_atom": 66, "magnetic_order": "none"}, "notes_on_the_results": {"notes": ["No mode is imaginary at the wavevectors that were calculated. Between them the interpolation dips to 10i cm⁻¹ in a few modes, which is probably its own error. Calculated directly at q = (1/4, 0, 0), where it gave 6i, the lowest mode is 8 cm⁻¹.", "The zone's boundary is listed only where a wave doubles the cell. The softest mode there has 75% of its kinetic energy on Ni and 25% on Zr, and moves the atoms mostly across the wavevector. Ni moves furthest.", "The displacements are unsettled and may be far off, and the sums at 50 to 200 K are less sure than the rest, since they rest on the longest waves, which the interpolation makes too soft.", "The dispersion's lines are in the reciprocal axes of the conventional cell, and run from Γ up to the wave that doubles the primitive cell. A point with * is interpolated, which is least sure for the lowest branches, and can make a real mode imaginary. Here the interpolation may well make the lowest modes too soft.", "The remaining notes are on the crystal's structure and ground state.", "The crystal lies 66 meV per atom above another structure of this formula, one from OQMD in space group P6_3/mmc."]}, "run_times": {"this_property": ["r²SCAN single point (4 atoms, 3,456 k-points): 8 s on 4 vCPUs (AMD EPYC).", "r²SCAN single point, 14 runs: from 15 s (4 atoms, 3,456 k-points) to 3.3 min (32 atoms, 392 k-points) on 16 vCPUs, summing to 18 min.", "phonopy, phonon spectrum and thermal properties from given force constants (4 atoms): 2 s on 4 vCPUs (AMD EPYC).", "phonopy, phonon density of states from given force constants (4 atoms): 3 s on 4 vCPUs (AMD EPYC).", "phonopy, phonon dispersion from given force constants (4 atoms): 2 s on 4 vCPUs (AMD EPYC).", "Together these used 4.9 vCPU-hours."]}}